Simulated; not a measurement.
{"formula": "SrAuGe3", "space_group": "I4mm", "property": "electric field gradients and quadrupole couplings", "method": {"name": "r²SCAN", "program": "dft", "known_error": "These runs use's own PAW data, which differ from the ground state's."}, "notes": ["The gradients are for atoms at rest. Vzz is the tensor's principal value of largest size. A coupling is the size of eQVzz/h, for the isotope's tabulated quadrupole moment Q (Stone, IAEA, INDC(NDS)-0833, 2021). A site's number counts its element's sites in the structure's order.", "Spin–orbit coupling is left out, which can move the gradients at and beside Au. In our tests it moved some heavy elements' by next to nothing, and Bi's in Bi₂Se₃ by over half."], "caution": "Some of these results are doubtful; see the notes after them.", "values": {"sites": {"Sr": {"Vzz_1e21_V_per_m2": 1.29, "asymmetry": 0.0, "isotope": "87Sr", "quadrupole_coupling_size_MHz": 9.53, "highest_NQR_line_MHz": 1.59}, "Au": {"Vzz_1e21_V_per_m2": -6.42, "asymmetry": 0.0, "Vzz_axis": "along c (towards a neighbouring Ge)", "isotope": "197Au", "quadrupole_coupling_size_MHz": 85.0, "highest_NQR_line_MHz": 42.5}, "Ge1": {"Vzz_1e21_V_per_m2": -5.91, "asymmetry": 0.0, "isotope": "73Ge", "quadrupole_coupling_size_MHz": 28.0, "highest_NQR_line_MHz": 4.67}, "Ge2": {"Vzz_1e21_V_per_m2": -8.34, "asymmetry": 0.61, "isotope": "73Ge", "quadrupole_coupling_size_MHz": 39.5, "highest_NQR_line_MHz": 6.38}}}, "structure": {"cell": {"a": 4.611, "c": 10.206}, "sites": [["Sr", "2a", 0, 0, 0], ["Au", "2a", 0, 0, 0.3639], ["Ge", "2a", 0, 0, 0.6145], ["Ge", "4b", 0, 0.5, 0.2449]], "relaxed_in": "r²SCAN", "starting_structure": "a guess, made by putting other elements into a known structure and scaling its cell"}, "ground_state": {"method": "r²SCAN", "program": "dft", "energy_above_hull_meV_per_atom": 47, "magnetic_order": "none"}, "notes_on_the_results": {"notes": ["At Au, a coarser mesh of k-points changes the gradient by 7%.", "By Löwdin's projections in the DFT code, Au's d orbitals hold 9.52 electrons, and dxy + dx²−y² − (dxz + dyz)/2 − dz² is −0.03, with z along the axis of Vzz. These counts move charge from anions to cations, so they compare only between sites with like neighbours, and to about 0.03 electron. A positive imbalance makes Vzz more positive, but uneven p orbitals, which aren't counted, often outweigh it.", "The gradient at Au is less sure than the known error says. Those of linear gold(I) were 11 to 38% too small, and those of square-planar gold(III) up to 1.9 mm/s off, most of all where the measured one is near zero.", "At Sr, Ge1 and Ge2, a coarser mesh of k-points may change the gradient by up to a quarter, or by 0.04 × 10²¹ V/m² where it is small."]}, "run_times": {"this_property": ["r²SCAN single point with electric field gradients (5 atoms, 3,888 k-points): 60 s on 4 vCPUs (Intel Xeon).", "r²SCAN single point with electric field gradients on a coarser k-mesh as a check (5 atoms, 2,025 k-points): 59 s on 4 vCPUs (Intel Xeon).", "r²SCAN single point (5 atoms, 864 k-points): 21 s on 4 vCPUs (AMD EPYC).", "Together these used 9.3 vCPU-minutes."]}}